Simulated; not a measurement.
{"formula": "BaSi2O5", "space_group": "C2/c", "property": "doping limits", "method": {"name": "r²SCAN supercells of the charged native defects, at one k-point, corrected for their size, and set against HSE06's band edges", "program": "VASP 6.6.1, with our DFT code for the band edges and the permittivity, and pydefect 0.10.1 for the correction", "known_error": "Where two crystals' limits differed by 0.75 eV or more, the one with the lower value had reached the higher measured carrier density in 26 of 26 p-type pairs, mostly against three oxides, and 36 of 47 n-type ones, and in wide gaps the limits can be too hopeful by 0.7 eV or more."}, "notes": ["The limits are from vacancies of Ba, Si and O; interstitial Ba, Si and O; the antisites O on Ba, O on Si, Ba on O and Si on O. Of the sites of O, only three were calculated. Net charges are in brackets, with any spin. With its electrons paired, each is taken at its usual charges, or, if it has none, at growing charges of both signs, up to one that is too great for it, and beyond 4 only as far as its ions' full charges lead. Unpaired electrons are tried where one of those states has a level for them. A listed state needn't be the defect's stable one anywhere in the gap, and at a high charge may include carriers that the host traps beside it. The supercell has 96 atoms, and its images lie 9.3 Å apart. There, at one mean-value k-point, away from Γ, VASP relaxed 124 defect structures with PBEsol, and then, with r²SCAN, each defect's best at each charge that it held. A relaxation stops, often at its first step in the second functional, once it is predicted to gain under 4 meV more in the first or 8 meV in the second, and that gain is counted. One that runs out of steps may have up to 50 meV left. The size correction (after Kumagai and Oba) uses a static permittivity of 6.7 to 9.2 by axis.", "A limit is the Fermi level at which the first of these native defects costs nothing, and says nothing of whether a dopant dissolves or is shallow.", "The remaining notes are on the crystal's structure and ground state.", "The gap in r²SCAN is typically 20 to 30% too narrow, by our tests."], "caution": "Some of these results are doubtful; see the notes after them.", "structure": {"cell": {"a": 23.231, "b": 4.657, "c": 13.655, "beta": 97.53}, "sites": [["Ba", "4a", 0, 0, 0], ["Ba", "8f", 0.1638, 0.4523, 0.4362], ["Si", "8f", 0.0664, 0.1069, 0.7711], ["Si", "8f", 0.1022, 0.4116, 0.1504], ["Si", "8f", 0.237, 0.3758, 0.1795], ["O", "4e", 0, 0.77, 0.25], ["O", "8f", 0.0705, 0.4665, 0.5498], ["O", "8f", 0.0693, 0.1217, 0.1807], ["O", "8f", 0.0864, 0.0064, 0.3789], ["O", "8f", 0.1077, 0.3792, 0.7476], ["O", "8f", 0.1687, 0.322, 0.1355], ["O", "8f", 0.2297, 0.0072, 0.9061], ["O", "8f", 0.2369, 0.4354, 0.7806]], "relaxed_in": "r²SCAN", "starting_structure": "a measured one from the Crystallography Open Database"}, "values": {"host_band_gap_eV": 6.57, "p_type_limit_above_valence_band_eV": 1.41, "n_type_limit_below_conduction_band_eV": 0.7, "growth_for_these_limits": "the best for each doping", "are_only_lower_bounds": true}, "ground_state": {"method": "r²SCAN", "program": "our DFT code", "energy_above_hull_meV_per_atom": 0, "magnetic_order": "none"}, "notes_on_the_results": {"notes": ["Aligned by the mean electrostatic potential, HSE06's valence-band top lies 0.81 eV below r²SCAN's, and its conduction-band bottom 0.31 eV above r²SCAN's, whose gap is 5.45 eV with the supercell's settings. The chemical potentials are bounded by the crystal's competing phases, calculated in our DFT code with r²SCAN at 0 K, and by O₂ at 1000 K and 1 bar, with free energies from CODATA and the NIST-JANAF tables. Any lower form of its own formula is ignored.", "p-type limit: 1.41 eV, counted from the valence-band top into the gap. With the Fermi level there, the O vacancy (2+) costs nothing. This is in the growth that favours p-type doping most, with chemical potentials, counted from the elements at 0 K, of −6.13 eV for Ba, −6.86 eV for Si and −1.10 eV for O, in equilibrium with O₂ gas at 1000 K and 1 bar and solid SiO₂ from the Materials Project.", "In that growth, with the Fermi level at the valence-band top, the formation energies, in the order in which the donors would pin it, are −2.82 eV for the O vacancy (2+), −4.76 eV for Ba on O (4+), −1.67 eV for interstitial Ba (2+), −0.94 eV for Si on O (4+), 0.12 eV for Ba on O (3+, spin 1/2), 3.26 eV for Si on O (3+, spin 1/2), 2.95 eV for Ba on O (2+), 5.97 eV for Si on O (2+), 6.54 eV for O on Si (2+), 4.15 eV for interstitial Ba (+, spin 1/2), 5.33 eV for O on Ba (+, spin 1/2), 6.29 eV for O on Si (+, spin 1/2), 8.30 eV for Ba on O (+, spin 1/2) and 11.50 eV for Si on O (+, spin 1/2). Where a defect costs more at a greater charge, by these energies it never takes that charge with the Fermi level in the gap. For interstitial Si (4+), a lower form of Si on O (2+) and Si on O (6+) there is only a rough estimate from PBEsol, by which each would pin the Fermi level later. Around the O vacancy (2+), one Si atom nearby moves 1.4 Å away from the site, and then has 4 O at 1.57 to 1.72 Å, while one other Si atom moves 1.2 Å away from the site.", "n-type limit: 0.70 eV, counted from the conduction-band bottom into the gap. With the Fermi level there, the Ba vacancy (2−) costs nothing. This is in the growth that favours n-type doping most, with chemical potentials, counted from the elements at 0 K, of −2.59 eV for Ba, 0.00 eV for Si and −4.55 eV for O, in equilibrium with elemental Si and solid Ba₂Si₃O₈ from the Materials Project.", "In that growth, with the Fermi level at the conduction-band bottom, the formation energies, in the order in which the acceptors would pin it, are −1.41 eV for the Ba vacancy (2−), −0.92 eV for interstitial O (2−), −0.98 eV for O on Ba (4−), 0.30 eV for Si on O (2−), 0.96 eV for the Si vacancy (4−), 1.72 eV for O on Ba (3−, spin 1/2), 3.24 eV for the Si vacancy (3−, spin 1/2), 4.68 eV for O on Si (4−), 1.73 eV for Si on O (−, spin 1/2), 4.28 eV for O on Ba (2−), 6.74 eV for O on Si (3−, spin 1/2), 2.82 eV for interstitial O (−, spin 1/2), 9.00 eV for Ba on O (3−, spin 3/2), 6.82 eV for Ba on O (2−), 3.63 eV for the Ba vacancy (−, spin 1/2), 10.70 eV for O on Si (2−), 6.39 eV for Ba on O (−, spin 1/2), 8.57 eV for O on Ba (−, spin 1/2) and 13.77 eV for O on Si (−, spin 1/2). Where a defect costs more at a greater charge, by these energies it never takes that charge with the Fermi level in the gap. For a lower form of O on Si (2−) and O on Si (6−) there is only a rough estimate from PBEsol, by which each would pin the Fermi level later. Around the Ba vacancy (2−), its 9 nearest O (at first 2.69 to 3.18 Å away) move by up to 0.5 Å outwards and 0.2 Å inwards.", "HSE06 often falls short in a gap this wide. DD-RSH-CAM, a hybrid whose exact exchange follows the crystal's screening in r²SCAN, puts the band edges 9.1 eV apart, by our DFT code and without spin–orbit coupling. In oxides that is often 0.5 eV or more too wide. With its edges in place of HSE06's, the same defects would give a p-type limit of 3.21 eV and an n-type limit of 1.45 eV. That can't be trusted across so large a difference, but the limits from HSE06 are probably too hopeful.", "O on Ba (2+), O on Si (4+) and O on Si (3+) are left out, since each doesn't hold that charge here, and takes electrons from the valence band or from distant atoms. Ba on O (4−), Si on O (4−) and Si on O (3−) are left out, since each doesn't hold that charge here, and gives electrons to the conduction band or to distant atoms. Whether a defect holds a charge was tested only in PBEsol or r²SCAN, so a state that is left out might be held with the Fermi level between r²SCAN's band edge and HSE06's. One of the runs for each of O on Si (4+) and O on Ba (4−) gave no usable energy, so a cheaper form may have been missed. A hole or an electron in a wide orbital that is made of a band's own states is taken to move with that band's edge from r²SCAN to HSE06. The formation energies above include that change, which is 0.31 eV for Ba on O (3−, spin 3/2).", "Another form of this crystal is 5 meV per atom lower, so this one may be unstable to a distortion that this supercell can't hold."]}, "run_times": {"this_property": ["Our DFT code, r²SCAN single point (48 atoms, 15 k-points): 13 s on 16 vCPUs (AMD EPYC).", "Our DFT code, HSE06 single point (48 atoms, 10 k-points): 2.6 min on 32 vCPUs (AMD EPYC).", "Our DFT code, r²SCAN single point with band energies (48 atoms, 48 k-points, bands at 4 k-points): 21 s on 16 vCPUs (AMD EPYC).", "Our DFT code, r²SCAN DFPT Γ-point phonons, permittivity and Born charges with their ground state (48 atoms, 15 k-points, further k-points of its own for the field's response): 2.3 min on 16 vCPUs (AMD EPYC).", "pydefect, finite-size charge corrections, 157 runs: 2 to 4 s each on 4 vCPUs, summing to 7.2 min.", "Our DFT code, r²SCAN DFPT permittivity and Born charges with their ground state (48 atoms, 15 k-points, further k-points of its own for the field's response): 22 s on 16 vCPUs (AMD EPYC 9R05).", "Our DFT code, RPA@r²SCAN dielectric matrix at one q-point with its ground state (48 atoms, 3 k-points, 3,055 empty bands, 100 eV screening cutoff): 7.0 min on 16 vCPUs (AMD EPYC).", "Our DFT code, DD-RSH-CAM single point (48 atoms, 10 k-points): 3.5 min on 32 vCPUs (AMD EPYC).", "Its runs, timed or not, include those on the perfect crystal, and any on an element, but not those behind its hull of competing phases."]}}